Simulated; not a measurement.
{"formula": "Ba3Bi6GeSe13", "space_group": "P2_1/m", "property": "relaxed structure and formation energy", "method": {"name": "r²SCAN+rVV10", "program": "dft"}, "notes": ["A learned potential took the relaxation's first steps, and DFT finished it. No distortion of lower symmetry was looked for, except any that an order of spins or orbitals brings, so the crystal may be unstable against one.", "The values with spin–orbit coupling rest on a further run, with no atom moved. All the others leave it out. In our tests on four compounds of Pb, formation energies lay 0.12 eV per atom below measured enthalpies on average without the coupling, and 0.03 below with it.", "The hull is built from a list of measured and predicted phases of these elements, in the same method. Most of those were relaxed by a learned potential and then loosely by DFT, which in a few left the potential's cell as it was.", "Without spin–orbit coupling, which lowers free atoms of Tl, Pb, Bi and Po, the cohesive energy is too high.", "A label such as Ba1 counts that element's sites, in the structure's order.", "Our list of phases has no other structure of this formula, so none was compared.", "Its band edges weren't searched for again with spin–orbit coupling, so its gap with that may be too wide. Its two gaps alone don't show whether spin–orbit coupling has inverted the bands.", "Without spin–orbit coupling, the gap in r²SCAN+rVV10 of a compound of Pb, Bi or Po can be far wider than the real one, as it is in PbTe and Bi₂Te₃.", "With spin–orbit coupling a gap in r²SCAN+rVV10 is usually too narrow, unless the bands are inverted, so it needn't be nearer the real one than the gap without."], "structure": {"cell": {"a": 17.258, "b": 4.25, "c": 18.424, "beta": 90.49}, "sites": [["Ba", "2e", 0.0182, 0.25, 0.3432], ["Ba", "2e", 0.2403, 0.25, 0.1754], ["Ba", "2e", 0.7477, 0.25, 0.2665], ["Bi", "2e", 0.1744, 0.25, 0.5238], ["Bi", "2e", 0.402, 0.25, 0.9727], ["Bi", "2e", 0.4204, 0.25, 0.5796], ["Bi", "2e", 0.6695, 0.25, 0.6207], ["Bi", "2e", 0.8098, 0.25, 0.044], ["Bi", "2e", 0.9898, 0.25, 0.8831], ["Ge", "2e", 0.4863, 0.25, 0.253], ["Se", "2e", 0.1069, 0.25, 0.0351], ["Se", "2e", 0.1274, 0.25, 0.6648], ["Se", "2e", 0.2253, 0.25, 0.3584], ["Se", "2e", 0.268, 0.25, 0.8744], ["Se", "2e", 0.4022, 0.25, 0.7256], ["Se", "2e", 0.4604, 0.25, 0.4062], ["Se", "2e", 0.5136, 0.25, 0.0989], ["Se", "2e", 0.6232, 0.25, 0.7616], ["Se", "2e", 0.6855, 0.25, 0.9459], ["Se", "2e", 0.6945, 0.25, 0.4438], ["Se", "2e", 0.892, 0.25, 0.7679], ["Se", "2e", 0.9214, 0.25, 0.175], ["Se", "2e", 0.9251, 0.25, 0.5149]], "relaxed_in": "r²SCAN+rVV10", "before_relaxation": {"source": "a guess, made by putting other elements into another crystal's structure, and relaxing or resizing it with learned potentials", "space_group": "P2_1/m", "cell": {"a": 17.337, "b": 4.292, "c": 18.584, "beta": 90.5}, "sites": [["Ba", "2e", 0.0173, 0.25, 0.3427], ["Ba", "2e", 0.2398, 0.25, 0.178], ["Ba", "2e", 0.7481, 0.25, 0.2643], ["Bi", "2e", 0.1743, 0.25, 0.5248], ["Bi", "2e", 0.4017, 0.25, 0.9764], ["Bi", "2e", 0.4187, 0.25, 0.5791], ["Bi", "2e", 0.6677, 0.25, 0.6195], ["Bi", "2e", 0.8088, 0.25, 0.0426], ["Bi", "2e", 0.9894, 0.25, 0.8836], ["Ge", "2e", 0.4865, 0.25, 0.2549], ["Se", "2e", 0.107, 0.25, 0.0348], ["Se", "2e", 0.1286, 0.25, 0.665], ["Se", "2e", 0.2277, 0.25, 0.36], ["Se", "2e", 0.2695, 0.25, 0.876], ["Se", "2e", 0.4011, 0.25, 0.7234], ["Se", "2e", 0.4619, 0.25, 0.4045], ["Se", "2e", 0.5175, 0.25, 0.0964], ["Se", "2e", 0.6227, 0.25, 0.7599], ["Se", "2e", 0.6875, 0.25, 0.9431], ["Se", "2e", 0.6945, 0.25, 0.4429], ["Se", "2e", 0.8928, 0.25, 0.7678], ["Se", "2e", 0.9224, 0.25, 0.174], ["Se", "2e", 0.9247, 0.25, 0.5131]]}}, "values": {"formation_energy_eV_per_atom": -0.964, "energy_above_hull_meV_per_atom": 9, "cohesive_energy_eV_per_atom": 3.62, "band_gap_eV": 0.85, "gap_is_direct": true, "least_direct_gap_eV": 0.85, "density_g_per_cm3": 6.8, "volume_Å3_per_atom": 29.37, "magnetic_order": "none", "formation_energy_with_spin_orbit_eV_per_atom": -0.896, "band_gap_with_spin_orbit_eV": 0.49, "least_direct_gap_with_spin_orbit_eV": 0.49, "dimensions_of_bonding": 3, "is_polar": false, "nearest_neighbours_Å": {"Bi–Se": 2.7, "Ge–Se": 2.86, "Ba–Se": 3.27}, "neighbours": {"Ba1": "9 Se at 3.29 to 3.58 Å", "Ba2 and Ba3": "8 Se at 3.27 to 3.45 Å", "Bi1, Bi2, Bi3 and Bi4": "6 Se at 2.71 to 3.29 Å", "Bi5": "6 Se at 2.79 to 3.07 Å [BiSe₆ octahedron, uneven bonds, angles 83 to 95°]", "Bi6": "6 Se at 2.70 to 3.44 Å", "Ge": "6 Se (3 at 2.86, 1 at 2.88 and 2 at 2.89 Å) [GeSe₆ octahedron, angles 85 to 96°]", "Se1 and Se10": "5 Bi at 2.94 to 3.44 Å and 1 Ba at 3.40 to 3.45 Å", "Se2 and Se11": "1 Bi at 2.70 to 2.73 Å and 4 Ba at 3.27 to 3.34 Å", "Se3": "3 Bi (2 at 2.82 and 1 at 3.18 Å, the nearest two 98° apart) and 2 Ba at 3.38 and 3.58 Å", "Se4 and Se9": "3 Bi at 2.79 to 3.01 Å and 2 Ba at 3.35 to 3.36 Å", "Se5 and Se8": "1 Bi at 2.71 to 2.72 Å, 2 Ge at 2.86 to 2.89 Å and 2 Ba at 3.35 to 3.37 Å", "Se6": "1 Ge at 2.86 Å and 5 Bi (2 at 2.97, 2 at 3.13 and 1 at 3.27 Å)", "Se7": "1 Ge at 2.88 Å and 3 Bi (2 at 2.90 and 1 at 3.01 Å)", "Se12": "3 Bi (2 at 2.83 and 1 at 3.07 Å) and 2 Ba at 3.45 and 3.51 Å", "Se13": "2 Bi at 2.82 Å (98° apart) and 3 Ba (2 at 3.50 and 1 at 3.56 Å)"}, "lowest_mixture_of_other_formulas": [{"formula": "BaBi2Se4", "space_group": "P-6", "share_of_atoms": 0.71, "formation_energy_eV_per_atom": -1.04, "structure_is_by_analogy": true}, {"formula": "Bi2Se3", "space_group": "R-3m", "share_of_atoms": 0.145, "formation_energy_eV_per_atom": -0.439, "structure_is_from": "the Materials Project"}, {"formula": "Ba2Ge2Se5", "space_group": "Pnma", "share_of_atoms": 0.13, "formation_energy_eV_per_atom": -1.312, "structure_is_from": "the Materials Project"}, {"formula": "Ge", "share_of_atoms": 0.015}], "energy_above_that_mixture_meV_per_atom": 9}, "notes_on_the_results": {"notes": ["Through its 9 Se, Ba1 shares faces with 4 Ba and 1 Bi, edges with 2 Ba and 4 Bi, and corners with 4 Ba and 5 Bi. Through its 8 Se, Ba2 shares faces with 3 Ba, edges with 7 Bi and 1 Ge, and corners with 2 Ba, 4 Bi and 2 Ge. Through its 8 Se, Ba3 shares faces with 3 Ba and 1 Bi, edges with 4 Bi and 1 Ge, and corners with 2 Ba, 7 Bi and 2 Ge. Through its 6 Se, each Bi shares a face with 0 to 1 Ba, edges with 1 to 4 Ba, 5 to 8 Bi and 0 to 2 Ge, and corners with 0 to 4 Ba, 0 to 4 Bi (Bi–Se–Bi 175 to 176°) and 0 to 3 Ge. Through its 6 Se, Ge shares edges with 2 Ba, 4 Bi and 2 Ge, and corners with 4 Ba and 4 Bi.", "The formation energy is relative to bcc Ba, rhombohedral Bi, diamond Ge and trigonal Se.", "The relaxed crystal is itself among the listed phases, one built by analogy with a form of Ba₃PbBi₆Se₁₃.", "No moments survive from a start with parallel spins.", "The band gap is direct, at the zone-boundary point k = (0.5, 0, −0.5). Here k is in the reciprocal axes of the conventional cell."], "on_the_method": {"known_error": "On compounds with a large volume per atom in our tests, it missed measured formation enthalpies by 0.06 eV per atom and volumes by 1.7% on average. Its competing phases and elements may have used any of our builds. Put on one zero, their energies agreed within 0.13 meV per atom in nine of ten, but about one magnetic run in fifty ended in another state."}}, "run_times": {"relaxation_and_ground_state": ["The learned potential PET-MAD, first guess at the structure, which DFT may not use (46 atoms): 21 s on 4 vCPUs (AMD EPYC).", "r²SCAN+rVV10 single point, 2 runs (46 atoms, 8 k-points): 19 s and 41 s (spin-polarised) on 16 vCPUs.", "r²SCAN+rVV10 relaxation, 3 runs (46 atoms): from 36 s (20 k-points, 2 steps) to 1.9 min (20 k-points, 9 steps) on 16 vCPUs (Intel Xeon), summing to 3.5 min.", "r²SCAN+rVV10 single point with band energies, 3 runs (46 atoms, 16 k-points): from 55 s (bands at 17 k-points) to 2.3 min (bands at 59 k-points) on 16 vCPUs (Intel Xeon), summing to 5.2 min.", "r²SCAN+rVV10+SOC single point with band energies (46 atoms, 8 k-points, bands at 14 k-points): 4.6 min on 16 vCPUs (Intel Xeon).", "Together these used 3.8 vCPU-hours."]}}